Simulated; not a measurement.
{"film": "amorphous InGaZnO₄ (cooled at 3 K/ps)", "defect": "one H in an oxygen vacancy", "method": "Plane-wave PAW DFT in VASP 6.6.1, with the potentials In_d, Ga_d_GW, Zn, O and H, at 450 eV, in a periodic amorphous cell of about 72 metal atoms, made self-consistent at the one k-point (¼, ¼, ¼). Each run begins with a rough one in PBEsol, which in a charged cell gives a BRMIX warning, as it starts from neutral atoms. Every run is a single point at a structure that r²SCAN relaxed in our DFT code, in a cell that a learned potential had quenched. A defect's structure is a minimum from a search about one site. It needn't be the lowest there, nor its charge the stable one. The cell has one defect for about 100 O, and a uniform background cancels any charge. Its O are matched to the perfect film's by the least movement, which also names any vacant site, and a distance from the defect is from the nearest of that site and its H. r²SCAN and LAK are meta-GGAs, and HSE06 is a screened hybrid. A shift is a core electron's binding energy, as XPS sees it, less its element's mean in the perfect cell. An initial-state shift has no hole, and is that of the depth of r²SCAN's 1s level, for the metals too. A shift with the hole comes from the cost in total energy of taking an electron from one atom's O 1s, In 3d, Ga 2p or Zn 2p shell and out of the cell, while the valence electrons relax, without spin, and the atoms and the other core electrons are held. That cost less the 1s level's depth is set against its mean over eight O, or two atoms of that metal, drawn at random from the perfect cell, and the difference is added to the initial-state shift. A defect's cell is aligned with the perfect one on the levels of the half of the atoms that lie furthest from the defect. The atoms described are any hydroxyl's O, the nearest metal to any H on metal and, where electrons are trapped, the nearby metal or pair of metals whose spheres gain most s electrons in r²SCAN. Beside an H, those must also match the metals that hold the electrons in our DFT code. If that leaves no O or no metal, the most changed one is added, which is that within 4 Å whose 1s level the defect moves most, up or down. In, Ga and Zn count as bonded to O within 2.65, 2.35 and 2.5 Å, and to H within 2.45, 2.2 and 2.25, and H to O within 1.3.", "film's_making": "The film is modelled by 8 cubic, periodic and stoichiometric cells of 168 atoms, with no surface and no hydrogen of their own. A learned potential cooled each from a melt, at 3 K/ps from 1,900 to 700 K, at no pressure. r²SCAN relaxed the cells to zero pressure, though a cube keeps a shear stress of about 1 GPa, and aged them: it put a vacancy (neutral, and +2) or a proton at each O, or a hydride beside each metal atom, relaxed, undid that and relaxed again, and kept any form that was over 0.04 eV lower with no O–O or metal–metal bond. A wider search can still find lower ones. A sputtered or ALD film isn't made so, and its structure may differ.", "known_errors": "An initial-state shift can have the wrong sign beside a defect: in our first 450 or so defects, r²SCAN's hole added 0.4 to 1.0 eV at a hydroxyl, and took 0.3 to 1.0 eV from a metal with trapped electrons, 0.2 ± 0.1 from a hydride's metal and 0.1 ± 0.2 from an O beside a vacancy. Beside a charged defect that was alone, with no free carriers, the shifts would be roughly 0.2 eV higher for each positive charge and lower for each negative one, which can be 100% of them, and that isn't added. The few drawn atoms leave the zero of the shifts with a hole unsure by about 0.04 eV, or 8% of a shift of 0.5 eV. In five defects' cells, a cutoff of 600 eV or four k-points moved r²SCAN's shifts by at most 0.01 eV, or 2% of their mean size. Between gases, such shifts were within about 5% of those of PySCF with all electrons, though each metal had only two or three gases. No larger cell was tried, and no second code has repeated a film.", "lab_check": "Against hydroxyls' measured O 1s shifts in eight crystalline hydroxides and oxyhydroxides, r²SCAN's were 14% (0.16 eV) off on average, mostly too small, which passes our bar of 25%. LAK's and HSE06's were 12% off. In amorphous InGaZnO₄, ZnGa₂O₄ and ZnAl₂O₄, seven separations of O 1s from a metal's line, less the same in that metal's own oxide, were 92% (0.23 eV) off in r²SCAN, which misses that bar, though the sources themselves scatter by 0.1 to 0.3 eV. The shifts of metal–metal bonds in GaSe and InSe had the right sign and were 33% too small, but are too few for a test. No shift at a vacancy or a hydride was checked.", "series": "XPS shifts: single H atoms in oxygen vacancies in amorphous InGaZnO₄ (cooled at 3 K/ps)", "cell": {"name": "cell 6, site 148", "atoms_with_no_defect": "In24 Ga24 Zn24 O96", "side_Å": 12.9, "film's_density_g/cm³": 5.88}, "charge": "−1", "hydrogen_is": "H on metal", "metals_about_the_vacant_site_in_the_perfect_film": "InGaZn", "atoms_within_4_Å_of_the_defect_or_described_below,_by_their_numbers_in_this_cell,_xyz_in_Å": "the vacant site: -0.40 -0.01 -0.30; H 167: 0.00 0.00 0.00; Zn 56: -1.50 0.75 0.80; In 13: 0.83 -1.56 0.20; O 103: -2.55 -0.08 -0.76; Ga 47: -1.79 -0.20 -2.46; O 147: -1.01 2.67 0.20; O 127: -0.61 0.91 2.60; O 113: -0.07 -0.76 -3.07; O 115: -0.98 -2.80 0.24; O 140: 2.80 -0.36 0.88; O 153: 1.81 2.34 -0.62; O 108: 0.11 -1.89 2.49; O 155: -1.36 1.57 -2.83; O 112: 1.62 -2.28 -1.71; Ga 34: 3.09 1.04 -0.40; Ga 25: -1.22 2.95 -1.66; O 117: -3.18 0.86 1.86; Ga 27: 0.02 -0.43 3.67; Ga 38: -1.57 -2.72 1.98; O 86: 2.21 -3.01 0.95; In 16: 0.90 3.68 0.77; In 21: -3.17 -2.02 -3.78", "about_this_form": ["Its H is bonded as at charge +1, and metals nearby trap the two further electrons. Except in Ga-rich films with no In, such forms nearly always lie over their site's form at +1 in HSE06, even with the Fermi level at the conduction edge."], "atoms": [{"line": "O 1s of atom 103", "is": "the most changed O within 4 Å", "neighbours_(and_how_many_O_each_metal_has)": "Ga at 1.87 Å (3 O), Ga at 1.89 Å (4 O), Zn at 2.05 Å (4 O)", "from_the_defect_Å": 2.21, "in_the_perfect_film": "Ga at 1.86 Å (4 O), Ga at 1.88 Å (4 O), In at 2.16 Å (5 O)", "moved_from_there_Å": 1.54, "initial-state_shift_in_r²SCAN_eV": -0.15, "of_which_the_change_from_the_perfect_film_eV": -0.62, "shift_with_the_hole_eV": {"r²SCAN": -0.3, "LAK": -0.32, "HSE06": -0.3}}, {"line": "In 3d of atom 13", "is": "the nearest metal to an H on metal", "neighbours": "O at 2.14, 2.18, 2.19, 2.41 and 2.43 Å; H at 1.78 Å; nearest metal Ga at 3.20 Å", "from_the_defect_Å": 1.78, "in_the_perfect_film": "O at 2.07, 2.14, 2.19, 2.20, 2.30 and 2.35 Å; nearest metal Ga at 3.17 Å", "moved_from_there_Å": 0.05, "initial-state_shift_in_r²SCAN_eV": 0.4, "of_which_the_change_from_the_perfect_film_eV": 0.28, "shift_with_the_hole_eV": {"r²SCAN": 0.23, "LAK": 0.24, "HSE06": 0.23}}, {"line": "In 3d of atom 21", "is": "a metal with a share of the trapped electrons", "neighbours": "O at 2.19, 2.19, 2.37 and 2.38 Å; nearest metal Ga at 2.64 Å", "from_the_defect_Å": 4.89, "in_the_perfect_film": "O at 2.09, 2.16, 2.17, 2.17 and 2.20 Å; nearest metal Zn at 2.91 Å", "moved_from_there_Å": 0.15, "s_electrons_gained_in_r²SCAN": 0.17, "initial-state_shift_in_r²SCAN_eV": 0.26, "of_which_the_change_from_the_perfect_film_eV": -0.07, "shift_with_the_hole_eV": {"r²SCAN": -0.25, "LAK": -0.24, "HSE06": -0.31}}, {"line": "Ga 2p of atom 47", "is": "a metal with a share of the trapped electrons", "neighbours": "O at 1.86, 1.87 and 1.91 Å; nearest metal In at 2.64 Å", "from_the_defect_Å": 2.58, "in_the_perfect_film": "O at 1.82, 1.82, 1.86 and 1.86 Å; nearest metal Ga at 3.19 Å", "moved_from_there_Å": 0.76, "s_electrons_gained_in_r²SCAN": 0.09, "initial-state_shift_in_r²SCAN_eV": 0.17, "of_which_the_change_from_the_perfect_film_eV": 0.07, "shift_with_the_hole_eV": {"r²SCAN": -0.37, "LAK": -0.43, "HSE06": -0.39}}], "other_atoms_within_4_Å": {"columns": "the atom (and its neighbours), its distance from the defect in Å, its initial-state shift in r²SCAN, and the change in that from the perfect film, in eV", "rows": ["Zn 56 (4 O and 1 H, was 4 O) 1.73 0.03 0.28", "O 147 (InGaZn2) 2.79 0.42 -0.04", "O 127 (InGaZn) 2.82 -0.64 -0.16", "O 113 (InGa2) 2.89 0.27 -0.23", "O 115 (InGaZn) 2.91 -0.02 0.07", "O 140 (In2Ga2) 2.96 0.38 -0.05", "O 153 (InGaZn) 3.02 -0.35 0.04", "O 108 (In2Ga2) 3.13 0.60 -0.12", "O 155 (Ga2Zn) 3.14 -0.07 -0.17", "O 112 (In3Zn) 3.27 -0.02 -0.04", "Ga 34 (4 O) 3.28 -0.12 -0.02", "Ga 25 (4 O) 3.36 0.02 0.06", "O 117 (InGaZn2) 3.63 -0.41 -0.14", "Ga 27 (4 O) 3.69 -0.18 -0.04", "Ga 38 (4 O) 3.71 0.15 -0.02", "O 86 (In3Ga) 3.85 0.02 -0.02", "In 16 (5 O) 3.87 0.09 0.09"]}, "initial-state_shifts_in_r²SCAN_of_the_cell's_95_O": {"mean_change_from_the_perfect_film_of_the_12_within_4_Å_eV": -0.12, "greatest_eV": {"here": 0.92, "at_the_same_sites_in_the_perfect_film": 0.91}, "number_over_+0.8_eV": {"here": 2, "at_the_same_sites_in_the_perfect_film": 2}}, "rough_addition_to_the_shifts_beside_the_defect_if_it_were_alone,_with_no_background_or_free_carriers,_as_a_point_charge_in_the_film's_calculated_static_permittivity_eV": -0.21, "mean_seconds_for_one_hole_on_16_vCPUs,_with_the_last_two_starting_from_r²SCAN's_orbitals": {"the start in PBEsol": 303, "r²SCAN": 484, "LAK": 562, "HSE06": 2746}, "run_times": ["r²SCAN ground state, with core levels and field gradients, in VASP, 2 runs (168 atoms): 799 to 805 s each on 16 vCPUs (AMD EPYC).", "single points with a core hole in r²SCAN, then LAK, then HSE06, in VASP, 4 runs (168 atoms): 3,141 to 4,649 s each on 16 vCPUs (AMD EPYC, Intel Xeon).", "LAK ground state, with core levels and field gradients, in VASP (168 atoms): 1,095 s on 16 vCPUs (AMD EPYC).", "HSE06 ground state, with core levels and field gradients, in VASP (168 atoms): 4,049 s on 16 vCPUs (AMD EPYC)."]}